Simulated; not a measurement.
{"formula": "YPdGa2", "space_group": "Cmcm", "property": "orbital make-up of the electronic states", "method": {"name": "r²SCAN, with Löwdin's projections of the states", "program": "our DFT code", "known_error": "In our tests on 61 crystals, our DFT code and VASP agreed within 0.05 eV on a centre and 1 point on a share nine times in ten, but another choice of orbitals often changes a share by 10 to 60% of itself, and typically moves a centre by 0.1 eV, or by 0.3 for an early metal's d and 0.7 for a metal's p."}, "notes": ["Our DFT code projects the states on free atoms' orbitals, made orthogonal by Löwdin's method, and our own script averages over energy, so counts and shares are approximate.", "A shell's centre is the mean energy of the middle 80% of its filled states, over all its element's atoms, and its marks are the means around their 10% and 90% points. Its count includes its share of the bonds, so a formally empty shell has one too.", "Energies are from the Fermi level, and states are counted down to −12 eV, or −17 for Y 4d, Ga 4s and Ga 4p. A shell may have gaps between its marks, so its centre is a mean and needn't be a level. Weight in a distant band can pull a mark far out, and the centre too.", "Densities of states are of both spins, and are converged to about 5%, except beside narrow peaks and in dips. Those at the Fermi level are averaged over about 0.1 eV, so beside a steep edge they take in its tail.", "The rest of the states lies in shells that aren't named, such as most elements' outer s, or in no orbital, as between the atoms. Most metals' empty p shells aren't projected on, so their neighbours' counts and shares take in part of that weight.", "The d shell of Y is wide enough to take in part of the neighbours' states, so its weight in the filled states and at the Fermi level can be too high."], "structure": {"cell": {"a": 4.407, "b": 10.122, "c": 6.573}, "sites": [["Y", "4c", 0, 0.0885, 0.25], ["Pd", "4c", 0, 0.7988, 0.25], ["Ga", "8f", 0, 0.3725, 0.0549]], "relaxed_in": "r²SCAN", "starting_structure": "a calculated one from the Materials Project"}, "values": {"filled_shells": {"Y 4d": {"electrons_per_atom": 2.0, "centre_eV": -2.49, "lower_mark_eV": -6.8, "upper_mark_eV": -0.3}, "Pd 4d": {"electrons_per_atom": 9.2, "centre_eV": -3.51, "lower_mark_eV": -4.7, "upper_mark_eV": -2.1}, "Ga 4s": {"electrons_per_atom": 1.1, "centre_eV": -6.69, "lower_mark_eV": -9.0, "upper_mark_eV": -2.1}, "Ga 4p": {"electrons_per_atom": 2.2, "centre_eV": -2.85, "lower_mark_eV": -6.9, "upper_mark_eV": -0.5}}, "states_at_the_fermi_level_per_eV_per_atom": 0.38, "mean_states_per_eV_per_atom_in_ranges_from_the_fermi_level": {"−1.5 to 0 eV": 0.55, "−0.3 to 0 eV": 0.46, "0 to 0.3 eV": 0.31, "0 to 1.5 eV": 0.33}, "shares_at_the_fermi_level_percent": {"Y 4d": 43, "Ga 4p": 36, "Pd 4d": 11, "Ga 4s": 4, "the rest": 6}, "states_at_the_fermi_level_per_eV_per_atom_of_its_element": {"Y 4d": 0.64, "Pd 4d": 0.17, "Ga 4s": 0.028, "Ga 4p": 0.27}}, "ground_state": {"method": "r²SCAN", "program": "our DFT code", "energy_above_hull_meV_per_atom": 0, "magnetic_order": "none"}, "notes_on_the_results": {"notes": ["Within 1.5 eV of the Fermi level the density of states, per eV and atom and averaged over about 0.1 eV, is highest (0.72) at −1.25 eV. It stays above half of that from −1.53 to +0.08 eV. Within 1.5 eV of the Fermi level it is lowest (0.19) at +0.60 eV."]}, "run_times": {"this_property": ["Our DFT code, r²SCAN single point with density of states (8 atoms, 486 k-points, 2,560-point k-mesh for the density of states): 30 s on 16 vCPUs (Intel Xeon)."]}}